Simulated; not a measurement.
{"formula": "Mg2SiO4", "space_group": "P-3m1", "property": "point defect", "of": {"defect": "interstitial H"}, "method": {"name": "r²SCAN supercell at one k-point, searched from several starting structures in PBEsol, corrected for its size, and set against HSE06's band edges", "program": "VASP 6.6.1, with our DFT code for the band edges and the permittivity, and pydefect 0.10.1 for the correction", "known_error": "Hydrogen's levels were 0.07 eV from measured ones on average in eight semiconductors, though in wide gaps it came out deep where a shallow state is also seen; formation energies were 0.5 eV off for Schottky and Frenkel pairs, nearly all in halides, and a like calculation of neutral oxygen vacancies was 0.8 eV off."}, "notes": ["Charges from +1 to −1 were calculated, in a supercell of 84 atoms whose images lie 9.6 Å apart. There, at one mean-value k-point, away from Γ, VASP relaxed twelve defect structures with PBEsol, and then, with r²SCAN, the best at each charge that the defect held. A relaxation stops, often at its first step in the second functional, once it is predicted to gain under 4 meV more in the first or 8 meV in the second, and that gain is counted. One that runs out of steps may have up to 50 meV left. The size correction (after Kumagai and Oba) uses a static permittivity of 6.7 to 7.9 by axis.", "Only its likeliest places were calculated, so a lower one may have been missed. Only the nearest neighbours are listed, so longer bonds may be left out. HSE06 often makes so wide a gap too narrow, by a few tenths of an eV or, in the widest, by over 2 eV, so levels may lie further from one edge or both than is given, and one just inside the true gap may be missed. The edges' error also passes into the formation energies of charged states, and of those with a shallow or localised carrier.", "The remaining notes are on the crystal's structure and ground state.", "A real form can lie above another if it is made at high pressure or temperature. DFT can also misrank two forms, as r²SCAN puts rutile above anatase, and hcp Co above bcc.", "The gap in r²SCAN is typically 20 to 30% too narrow, by our tests."], "structure": {"cell": {"a": 5.939, "c": 4.777}, "sites": [["Mg", "1a", 0, 0, 0], ["Mg", "3f", 0.5, 0, 0.5], ["Si", "2d", "1/3", "2/3", 0.073], ["O", "2d", "1/3", "2/3", 0.735], ["O", "6i", 0.1884, 0.8116, 0.2232]], "relaxed_in": "r²SCAN", "starting_structure": "a calculated one from the Materials Project"}, "values": {"host_band_gap_eV": 6.67, "stable_charges": [1, -1], "transition_levels": [{"charges": "+1/-1", "above_valence_band_eV": 4.74, "below_conduction_band_eV": 1.93}], "formation_energy_with_fermi_level_at_valence_band_top_eV": {"+1": -1.75, "-1": 7.73}, "formation_energy_with_fermi_level_in_mid_gap_eV": 1.58, "growth_for_these_energies": {"favours_the_defect": "most", "chemical_potentials_from_elements_at_0_K_eV": {"H": -0.71}, "in_equilibrium_with": ["H₂ gas at 1000 K and 1 bar"]}}, "ground_state": {"method": "r²SCAN", "program": "our DFT code", "energy_above_hull_meV_per_atom": 66, "magnetic_order": "none"}, "notes_on_the_results": {"notes": ["Aligned by the mean electrostatic potential, HSE06's valence-band top lies 0.87 eV below r²SCAN's, and its conduction-band bottom 0.18 eV above r²SCAN's, whose gap is 5.62 eV with the supercell's settings. Unless it is said below, a deep level stays put while those edges move, so its depth changes by that edge's shift.", "The level (+1/−1) takes more than one electron at once (negative U), and there the charge 0 lies 1.13 eV higher.", "At a charge of +1, it has 1 O at 1.08 Å. At a charge of −1, it has 2 Si at 1.57 Å.", "With the Fermi level at the valence-band top, the formation energy is 4.12 eV at a charge of 0. By these runs that charge is never stable.", "H₂ is taken as no richer than at 1000 K and 1 bar, and all else is at 0 K. Steam and hydrogen's other gaseous compounds are counted only as solids at 0 K, so in a crystal that hydrogen reduces easily the true formation energy is higher. With the Fermi level less than 1.75 eV above the valence-band top its energy is below zero, so it would form until it had pushed the Fermi level back.", "The remaining notes are on the crystal's structure and ground state.", "The crystal lies 66 meV per atom above another structure of this formula, a measured one (COD 9014297) in space group Pnma."]}, "run_times": {"this_property": ["Our DFT code, r²SCAN single point (14 atoms, 80 k-points): 6 s on 4 vCPUs (AMD EPYC).", "Our DFT code, HSE06 single point (14 atoms, 48 k-points): 13 s on 16 vCPUs (AMD EPYC).", "Our DFT code, r²SCAN single point with band energies (14 atoms, 150 k-points, bands at 4 k-points): 9 s on 4 vCPUs (AMD EPYC).", "Our DFT code, r²SCAN DFPT Γ-point phonons, permittivity and Born charges with their ground state (14 atoms, 80 k-points, further k-points of its own for the field's response): 19 s on 16 vCPUs (AMD EPYC).", "pydefect, finite-size charge corrections, 12 runs: 2 to 4 s each on 4 vCPUs, summing to 34 s.", "Its runs, timed or not, include those on the perfect crystal, and any on an element, but not those behind its hull of competing phases."]}}